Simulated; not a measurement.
{"formula": "Y3ScIn12", "space_group": "P4/mmm", "property": "surface energy and work function", "of": {"face": "(0 0 1)", "terminations": ["ScIn, with 2 In at 2.19 Å beneath it as cut", "2 In, with YIn at 2.34 Å, 2 In at 4.65 Å, YIn at 6.97 Å, 2 In at 9.29 Å and YIn at 11.61 Å beneath it as cut"]}, "method": {"name": "r²SCAN on a slab", "program": "dft", "known_error": "In our r²SCAN tests, work functions were 0.2 eV too low on average and up to 0.7 (37 faces of 16 crystals), and five elements' mean surface energies within 21% of measurement; compounds' are untested."}, "notes": ["The surface stress is rough: in our test on one face of a metal, it went from 0.8 to 1.9 N/m with the mesh and the thickness.", "The cut breaks 19.0 In–In (3.17 Å) and 19.0 Sc–In (3.17 Å) bonds per nm², for the two new faces together.", "The slab's two sides differ, so its energy and stress are their means, and any pair of numbers is in the order of the terminations.", "The slab is bare and stoichiometric. A learned potential (PET-OMat) chose its cut and starting positions, from which r²SCAN relaxed it, with its middle held. A reconstruction may have been missed, and no other thickness was tried."], "values": {"mean_surface_energy_J_per_m2": 0.84, "work_function_eV": [3.66, 4.16], "mean_tensile_surface_stress_averaged_over_directions_N_per_m": 1.7, "outer_atoms_move_out_from_slab_middle_A": [{"Sc": -0.17, "In": 0.13}, {"In": 0.08}]}, "structure": {"cell": {"a": 4.585, "c": 18.319}, "sites": [["Y", "1a", 0, 0, 0], ["Y", "2g", 0, 0, 0.2539], ["Sc", "1b", 0, 0, 0.5], ["In", "1c", 0.5, 0.5, 0], ["In", "1d", 0.5, 0.5, 0.5], ["In", "2h", 0.5, 0.5, 0.2522], ["In", "4i", 0, 0.5, 0.1267], ["In", "4i", 0, 0.5, 0.3806]], "relaxed_in": "r²SCAN", "starting_structure": "a calculated one from the Alexandria database", "slab": {"atoms": 16, "thickness_A": 18.3, "surface_cell": {"a": 4.59, "b": 4.59, "gamma": 90.0}}}, "ground_state": {"method": "r²SCAN", "program": "dft", "energy_above_hull_meV_per_atom": 1, "magnetic_order": "none"}, "notes_on_the_results": {"notes": ["Another cut of this face gives 0.82 J/m², as the mean of its two sides."]}, "run_times": {"this_property": ["The learned potential PET-OMat, first guess at the structure, which DFT may not use (16 atoms): 7 s on 4 vCPUs (AMD EPYC).", "The learned potential PET-OMat, screening and relaxations of candidate slabs, 4 runs: from 26 s (at most 112 atoms, 1 face) to 3.3 min (at most 112 atoms, 14 faces) on 16 vCPUs, summing to 5.4 min.", "r²SCAN relaxation in a fixed cell, 4 runs (cell with vacuum): from 16 s (16 atoms, 64 k-points, 5 steps) to 3.2 min (64 atoms, 12 k-points, 6 steps) on 16 vCPUs, summing to 4.5 min.", "r²SCAN single point, 7 runs: from 13 s (16 atoms, 144 k-points, cell with vacuum) to 1.8 min (48 atoms, 36 k-points, cell with vacuum) on 16 vCPUs, summing to 5.5 min.", "Together these used 4.1 vCPU-hours.", "These runs were for 4 cuts of its faces together."]}}